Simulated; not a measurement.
{"step": "Ga–H → bare Ga + H on a nearby anion", "site": "a dangling bond on Ga, backed by three N", "place": "0.9 Å into the GaN from interface 1, the Ga face, (0001), of GaN under Al₂SiO₅", "stack": "Al₂SiO₅ on GaN(0001)", "series": ["the step X–H → bare X + H on a nearby anion (X is the site's own atom), at the dangling bonds in a stack of Al₂SiO₅ on GaN(0001)"], "model": "The clean cell has 275 atoms and is 11.5 × 11.5 Å in the plane. It repeats 13 Å of GaN and 11 Å of amorphous Al₂SiO₅, with no vacuum. The cell is a periodic stack of 13 Å of GaN(0001), at its own r²SCAN lattice in the plane, and 11 Å of amorphous Al₂SiO₅, of about 2.8 g/cm³. The channel's two faces have 14 Ga–O, 7 N–Al, 5 N–Si, 3 N–H and 1 Ga–H bonds. The film has just enough oxygen to close every shell. The learned potentials NEP89 and PET-MAD melted the film and cooled it over about 110 ps, with restraints that kept the faces' chosen bonds, the layers and a small dipole, and kept it from crystallising. It was chosen from several such quenches for a clean gap and a weak field in the channel, in r²SCAN. r²SCAN made and undid 12 defects in it, to let it settle, and relaxed its atoms and its period. A real interface has many local structures, and this is only one model.", "method": "Plane-wave PAW DFT in our DFT code, with waves that fade out about a cutoff of 510 eV and end at 561, the one k-point (¼, ¼, ¼) and 0.01 eV of Gaussian smearing. A model of springs sketched routes for this step, with its possible partners and the sides from which they meet. A learned potential followed those, and proposed 2 routes. The meta-GGA r²SCAN took a single point at each one's top, and relaxed the ends of each, with all atoms free in a fixed lattice. It ran a climbing-image nudged elastic band of five inner images on 2 of them, and the one with about the lowest top is given, with a preference for the named bonds and for low ends. The screened hybrid HSE06 then relaxed that route's ends and band again. The values in the double range-separated hybrid HISS are single points on HSE06's structures. The values in the GGA RPBE are single points on r²SCAN's structures. The periodic images of each stage's fitted dipole are removed by this study's own model of layered dielectrics. Every functional's start, top and end were solved with a search for lower electronic states. This is one step at one site of one model, and another mechanism can be lower. The energies have no vibrations, tunnelling or temperature.", "known_errors": "Against 10 measured activation energies of H₂'s reaction with dangling bonds and of the H's loss, with zero-point terms, HSE06 was 0.35 eV off on average (16% of their size). That missed our marks, but beat predicting no change between like cases. The others' mean misses were: HISS 0.36 eV (17%), r²SCAN 0.39 eV (18%). At the Si and Ge of a channel, its barriers counted from H₂ in the gas were on average 0.33 eV too low (21%), and its energies to free an H atom 0.48 eV too high (18%). Some of the measured barriers count from H₂ dissolved in the oxide, which could move that first error by 0.1 eV (6%) either way. Those are all in Si, SiGe, SiC or SiO₂, and no other material's, passivant's or step's energy was checked. In 162 cases drawn at random, a wider search from another seed found a top over 0.1 eV lower in r²SCAN for 11, by up to 1.05 eV (65% of its barrier). In 124 cases, VASP's r²SCAN barrier on the same structures differed by 0.01 eV on average (0.9%).", "notes": ["In r²SCAN another route's end, with the products placed otherwise, lies 0.16 eV under this one's, so the barrier from there is that much higher."], "conventions": "The reaction energy is the end's less the start's. Each is this route's own local minimum, with the reactants or the products side by side, and their lowest form can lie well under it. Atoms keep their numbers in the clean stack, but for added ones and the site's own H, which follow those, and z runs across the layers. Each near atom is given in one periodic image, so a bond may cross the cell's edge. An IAO charge is an atom's charge in our DFT code's intrinsic atomic orbitals.", "bonds_in_HSE06": {"broken": ["Ga150–H276", "Al212–O247"], "formed": ["O247–H276"]}, "barrier_eV": {"HSE06": 2.08, "HISS": 2.33, "r²SCAN": 2.05, "RPBE": 1.9}, "reverse_barrier_eV": {"HSE06": 0.16, "HISS": 0.21, "r²SCAN": 0.1, "RPBE": 0.07}, "reaction_energy_eV": {"HSE06": 1.93, "HISS": 2.11, "r²SCAN": 1.96, "RPBE": 1.83}, "agreement_of_the_functionals": {"spread_of_the_barrier": "0.43 eV, or 21% of HSE06's barrier", "all_give_the_reaction_energy_one_sign": true}, "paths": {"HSE06": {"distance_along_it_angstrom": [0.0, 0.43, 0.93, 1.41, 1.87, 2.23, 2.67], "uncorrected_energy_eV": [0.0, 0.04, 0.32, 1.19, 2.09, 1.96, 1.93], "lengths_angstrom": {"Ga150–H276": [1.53, 1.54, 1.56, 1.7, 2.05, 2.36, 2.56], "Al212–O247": [1.95, 1.98, 2.07, 2.21, 2.31, 2.43, 2.55], "O247–H276": [2.81, 2.63, 2.3, 1.78, 1.22, 1.02, 1.0]}}, "r²SCAN": {"distance_along_it_angstrom": [0.0, 0.43, 0.94, 1.38, 1.89, 2.24, 2.59], "uncorrected_energy_eV": [0.0, 0.04, 0.34, 1.1, 2.06, 1.98, 1.96], "lengths_angstrom": {"Ga150–H276": [1.53, 1.53, 1.56, 1.68, 2.08, 2.38, 2.53], "Al212–O247": [1.96, 1.98, 2.09, 2.22, 2.32, 2.45, 2.55], "O247–H276": [2.82, 2.63, 2.29, 1.83, 1.2, 1.03, 1.01]}}}, "hydrogen's_vibrations_in_r²SCAN": {"moving_atoms_with_all_others_held": ["H276"], "harmonic_modes_per_cm": {"start": [500, 729, 2124], "top": ["918i", 1040, 1383], "end": [755, 1193, 2831]}, "zero_point_energy_to_add_eV": {"barrier": {"H": -0.058, "D": -0.041}, "reverse_barrier": {"H": -0.146, "D": -0.103}, "reaction_energy": {"H": 0.088, "D": 0.063}}}, "rates": {"about": "Estimates as (kT/h) exp(−barrier/kT), with any zero-point term above, and with no entropy or tunnelling. They are for atoms that already lie as at that end, so the supply of a reactant isn't in them. A barrier under 0.15 eV has none, nor has a path with no top between its ends, or an end that is held or that lies over a dip. The isotope ratio is from the harmonic partition functions of the modes above. An error of 0.1 eV is a factor of 18 at 125 °C, and of 6 at 400 °C.", "forward at 125 °C": {"log10_per_second": {"HSE06": -12.7, "HISS": -15.8, "r²SCAN": -12.3, "RPBE": -10.4}, "spread_in_decades": 5.4, "rate_over_that_with_D_for_every_moving_H": 1.9}, "forward at 400 °C": {"log10_per_second": {"HSE06": -2.0, "HISS": -3.9, "r²SCAN": -1.8, "RPBE": -0.6}, "spread_in_decades": 3.3, "rate_over_that_with_D_for_every_moving_H": 1.7}}, "electrons_in_HSE06": {"gap of GaN, eV": 3.21, "start": {"iao_charges": {"H276": -0.14, "Ga150": 0.69, "O247": -0.92}}, "top": {"iao_charges": {"H276": 0.23, "Ga150": 0.36, "O247": -0.82}, "localised orbitals over the valence edge of GaN": [{"eV": 1.85, "spin": "both", "filling": 1.0, "largest_shares": {"Ga150": 0.28, "H276": 0.22, "O247": 0.1, "N134": 0.08}}]}, "end": {"iao_charges": {"H276": 0.36, "Ga150": 0.27, "O247": -0.79}, "localised orbitals over the valence edge of GaN": [{"eV": 2.34, "spin": "both", "filling": 1.0, "largest_shares": {"Ga150": 0.39, "H276": 0.11, "N134": 0.09, "N132": 0.07}}]}}, "ends_in_HSE06": {"start": [{"atom": "H276", "bonds_angstrom": {"Ga150": 1.534}}, {"atom": "Ga150", "bonds_angstrom": {"H276": 1.534, "N132": 1.953, "N134": 1.975, "N135": 1.975}, "bond_angles_degrees": [98.2, 106.9, 108.7, 110.9, 112.0, 120.0]}, {"atom": "O247", "bonds_angstrom": {"Al170": 1.763, "Al265": 1.803, "Al212": 1.953}, "bond_angles_degrees": [85.9, 114.5, 144.0]}], "end": [{"atom": "H276", "bonds_angstrom": {"O247": 0.998}}, {"atom": "Ga150", "bonds_angstrom": {"N134": 2.107, "N132": 2.111, "N135": 2.166}, "bond_angles_degrees": [95.8, 98.5, 102.3]}, {"atom": "O247", "bonds_angstrom": {"H276": 0.998, "Al170": 1.777, "Al265": 1.927}, "bond_angles_degrees": [94.2, 100.9, 123.3]}]}, "near_atoms_in_HSE06_angstrom": {"start": {"H276": [0.5, 0.81, -0.6], "O247": [-0.38, -0.8, 1.53], "Ga150": [0.39, 1.18, -2.09], "Al170": [0.32, 0.8, 1.76], "O161": [-1.67, -1.43, -0.41], "Al265": [-2.15, -0.79, 1.19], "O175": [-0.37, 2.26, 0.92], "Al212": [-0.32, -2.41, 0.42], "O164": [1.28, -2.17, -0.39], "O198": [1.98, 1.05, 1.39], "Ga146": [-1.8, -1.06, -2.2], "O244": [-2.56, 0.81, 1.54], "N132": [-1.38, 0.73, -2.78], "Ga149": [1.31, -1.8, -2.23], "N134": [1.79, -0.02, -2.78], "O249": [0.25, -3.35, 1.79], "O196": [0.1, 1.4, 3.33], "Ga147": [-2.67, 2.05, -2.19], "N135": [0.79, 3.02, -2.68], "O201": [-2.96, -2.23, 1.75], "Ga139": [3.54, 0.49, -2.14], "Si215": [1.26, -3.08, 2.95], "O260": [1.19, -1.72, 3.87]}, "top, those over 0.1 Å from the start": {"H276": [0.0, 0.0, 0.0], "O247": [-0.24, -0.46, 1.1], "Ga150": [0.35, 1.02, -1.74], "Al170": [0.44, 1.02, 1.79], "O161": [-1.71, -1.59, -0.42], "Al212": [-0.37, -2.6, 0.27], "O164": [1.25, -2.3, -0.41], "O198": [2.06, 1.27, 1.37], "O249": [0.0, -3.09, 1.89], "Si215": [1.16, -2.99, 2.93]}, "end, those over 0.1 Å from the start": {"H276": [0.05, -0.31, 0.39], "O247": [-0.2, -0.45, 1.35], "Ga150": [0.42, 1.09, -1.71], "Al170": [0.46, 1.11, 1.88], "O161": [-1.58, -1.54, -0.35], "O175": [-0.37, 2.36, 0.99], "Al212": [-0.38, -2.74, 0.25], "O164": [1.23, -2.31, -0.39], "O198": [2.07, 1.28, 1.41], "O249": [0.0, -3.14, 1.88], "O196": [0.17, 1.46, 3.47], "Si215": [1.15, -3.0, 2.92]}}, "other_routes_in_r²SCAN": ["Its top lies 0.20 eV over the given one's."], "run_times": ["r²SCAN relaxation in our DFT code (275 atoms): 123 s on 16 vCPUs (AMD EPYC).", "r²SCAN single point with a search for lower states in our DFT code, 4 runs (275 atoms): 134 to 283 s each on 16 vCPUs (AMD EPYC, Intel Xeon).", "sketches of the reaction's routes from a model of springs: 4 s on 2 vCPUs (AMD EPYC).", "searches for saddles and their ends with a learned potential, and not DFT (275 atoms): 22 s on one shared H100.", "r²SCAN single point in our DFT code, 2 runs (275 atoms): 64 to 81 s each on 16 vCPUs (Intel Xeon).", "r²SCAN relaxation of a reaction's end in our DFT code, 4 runs (275 atoms): 70 to 210 s each on 16 vCPUs (AMD EPYC, Intel Xeon, Intel Xeon 6975P-C).", "r²SCAN elastic band in our DFT code, 2 runs (275 atoms): 881 to 1,811 s each on 16 vCPUs (Intel Xeon).", "HSE06 relaxation in our DFT code (275 atoms): 426 s on 16 vCPUs (AMD EPYC).", "HSE06 single point with a search for lower states in our DFT code (275 atoms): 43 s on one H200.", "HSE06 relaxation of a reaction's end in our DFT code, 2 runs (275 atoms): 540 to 840 s each on 16 vCPUs (AMD EPYC 9755, Intel Xeon).", "HSE06 elastic band in our DFT code (275 atoms): 2,022 s on 32 vCPUs (AMD EPYC).", "HSE06 single point with a search for lower states in our DFT code, 3 runs (275 atoms): 991 to 2,378 s each on 32 vCPUs (Intel Xeon).", "HISS single point with a search for lower states in our DFT code, 3 runs (275 atoms): 978 to 1,011 s each on 32 vCPUs (AMD EPYC, Intel Xeon).", "HISS single point with a search for lower states in our DFT code (275 atoms): 75 s on one H100.", "RPBE single point with a search for lower states in our DFT code, 4 runs (275 atoms): 118 to 394 s each on 16 vCPUs (AMD EPYC, AMD EPYC 9755, Intel Xeon).", "r²SCAN displacements of hydrogen in our DFT code, 3 runs (275 atoms): 219 to 564 s each on 16 vCPUs (AMD EPYC, Intel Xeon, Intel Xeon 6975P-C)."]}